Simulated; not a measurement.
{"step": "BH3* → BH2* + H*", "covered_by": "Cl*, 6 in the cell, or 5.3 a nm²", "face": "Mo(110)", "about": "Part of a network of reactions for the thermal atomic layer deposition of Mo on itself. The slab was cut from the crystal at rev-vdW-DF2's lattice (a = 3.149 Å), and is 6.7 Å thick, with its lowest 50% of atoms held. In rev-vdW-DF2's tests of this slab with Cl, CO and an adatom, a finer k-mesh than the energies' moved an energy of adsorption by up to 0.03 eV (1.5%), a wider cell (where the site was the same) by 0.02 eV (0.8%), and more held layers by 0.02 eV (0.9%), where the percentages are of those energies' mean size. ", "method": "Plane-wave PAW DFT in our DFT code. rev-vdW-DF2 made the structures and vibrations, from starts that learned potentials proposed, and r²SCAN+rVV10, optB88-vdW and RPBE are single points on those structures. optB88-vdW is close kin to rev-vdW-DF2, so their agreement shows little. RPBE has no dispersion, so it binds large fragments too weakly, to the slab and to each other. A star marks what is adsorbed. Energies are electronic, with no zero-point energy unless they say so. PET-MAD ran with D3 dispersion. The slab is Mo64, with its lowest 32 atoms held, in a cell of 1.12 nm² by 22.5 Å, with a dipole correction. Its k-mesh is 2×2 shifted for structures and 3×3 for energies, which are extrapolated from a Gaussian smearing of 0.2 eV. Each energy had a search for lower electronic states. rev-vdW-DF2's also tested for a magnet, and the other methods have spin only where it found one. In a bond or a structure the slab's atoms are marked (s) and the layer's (l), and z is from the slab's highest atom under the layer alone. Atoms count as bonded within 1.22 times the sum of their covalent radii plus 0.1 Å, and hollows of different stacking aren't told apart. Wavenumbers are with the slab held still, so by the reduced mass the stretch of a bond to one of its atoms is too low, by up to about half where that atom is much the lighter. The layer is held still too, so the stretch of a heavy atom's bond to one of its light atoms can be several times too low. The layer's copies are spectators, and whatever the equation names is added to them. Every structure has that same count, which stay whole on the slab but are arranged anew, and its energy is taken against the layer alone, as its own search arranged it, which needn't be the lowest way. What is added can squeeze the spectators into the rest of a small cell, which can cost more than on a wide face at this coverage. Only a metal atom that is added, bare or in a complex, may bond to spectators, and not if one of its ligands is their like. Any other bond to one counts as another species, and so as another step. Whether such a layer would form, or last at a process's temperature, isn't tested here. Each reactant and product is at its lowest found, in a cell of its own with the whole layer.", "the_layer_alone_in_rev-vdW-DF2": {"copies_by_their_bonds": {"Cl to 3 Mo": 6}}, "search": "The learned potential PET-MAD began 18 scans and 40 guesses with the bonds half made, tried tops in 64 further arrangements of the spectators, and refined the lowest. DFT tried 3 of its lowest paths, and a lower one may exist. Moves between sites, of the spectators too, are taken to be faster than the step.", "known_errors": ["Against 15 barriers of small molecules on Ru, Rh, Ir and NiAl, derived from measurements (three are those of functionals that match molecular beams, one of them RPBE), the mean absolute error was 0.41 eV (46% of the mean size) in rev-vdW-DF2, 0.50 (55%) in r²SCAN+rVV10, 0.35 (39%) in optB88-vdW and 0.16 (18%) in RPBE. On average rev-vdW-DF2 put the 7 from the gas 0.56 eV (77%) too low, the 5 splittings on the surface 0.29 eV (31%) too low and the 3 recombinations 0.28 eV (22%) too high. In rev-vdW-DF2, 29 differences between them of over 0.2 eV (0.87 on average) were 58% off, and 86% had the right sign. So rev-vdW-DF2 missed our pass mark (0.2 eV and 25%, with differences under 50% off and 85% right in sign). RPBE met it. Trends between faces are barely tested. No measured case had a halogen, a precursor or a large ligand, or was on Mo or a silicide.", "That check is of clean faces. Among spectators only two values were checked, water's binding among O on Ru and CO's barrier to burning among O on Rh (with 0.44 of a layer, against the measured 0.5), and the mean absolute error was 0.18 eV (20% of the mean size) in rev-vdW-DF2, 0.33 (37%) in r²SCAN+rVV10, 0.18 (21%) in optB88-vdW and 0.27 (30%) in RPBE. These are too few for a pass.", "A lower arrangement may exist. A fragment that is no step's reactant has seldom had such a start.", "Of 161 random states and tops on covered faces, a search twice as long from another seed found one lower by over 0.1 eV for 29 (18%), by 1.12 eV at most, and only a higher one for 25. It found one for 1 of the 2 that had none.", "In 14 random cases with no spin in the narrower cells, VASP's r²SCAN+rVV10 gave the saddles' heights over their two ends within 0.008 eV of this program's on average (1.0% of their mean size), and 0.04 eV at worst."], "outcome": "The top is a saddle that was converged on DFT's forces, with a negative curvature along its mode. DFT relaxations from its two sides gave the structures before and after it. Those could stop at 0.05 eV/Å, so either may be a shelf and no true minimum.", "top_above_the_reactants_eV": {"covered": {"rev-vdW-DF2": 0.27, "r²SCAN+rVV10": 0.31, "optB88-vdW": 0.3, "RPBE": 0.19, "range": "0.12 eV, 45% of their mean size (0.04 eV without RPBE)"}, "clean": {"rev-vdW-DF2": 0.4, "r²SCAN+rVV10": 0.36, "optB88-vdW": 0.42, "RPBE": 0.35}}, "top_above_the_free_molecule_eV": {"covered": {"rev-vdW-DF2": -2.11, "r²SCAN+rVV10": -2.27, "optB88-vdW": -1.92, "RPBE": -1.54, "range": "0.73 eV, 37% of their mean size (0.35 eV without RPBE)", "signs": "agree"}, "clean": {"rev-vdW-DF2": -2.57, "r²SCAN+rVV10": -2.82, "optB88-vdW": -2.39, "RPBE": -2.09}}, "top_above_the_products_eV": {"covered": {"rev-vdW-DF2": 0.57, "r²SCAN+rVV10": 0.63, "optB88-vdW": 0.56, "RPBE": 0.5, "range": "0.13 eV, 23% of their mean size (0.07 eV without RPBE)"}, "clean": {"rev-vdW-DF2": 0.59, "r²SCAN+rVV10": 0.65, "optB88-vdW": 0.59, "RPBE": 0.55}}, "reaction_energy_eV": {"covered": {"rev-vdW-DF2": -0.3, "r²SCAN+rVV10": -0.32, "optB88-vdW": -0.26, "RPBE": -0.31, "range": "0.06 eV, 20% of their mean size (0.06 eV without RPBE)", "signs": "agree"}, "clean": {"rev-vdW-DF2": -0.2, "r²SCAN+rVV10": -0.29, "optB88-vdW": -0.17, "RPBE": -0.19}}, "rise_of_the_top_from_the_clean_face_eV": {"rev-vdW-DF2": 0.47, "r²SCAN+rVV10": 0.55, "optB88-vdW": 0.46, "RPBE": 0.55, "range": "0.09 eV, 18% of their mean size (0.09 eV without RPBE)", "signs": "agree"}, "rates": {"about": "By transition-state theory, at kT/h over the highest in free energy of the top and the two sides, with no tunnelling, diffusion or count of equivalent paths. Where two fragments meet, a constant is per site, and is to be multiplied by both coverages. The adsorbate's atoms vibrate harmonically on a rigid slab, with imaginary modes and those under 50 cm⁻¹ raised to that, which understates the entropy of what is loosely bound. They leave out the layer's own vibrations and the entropy of its arrangements.", "°C": [200, 300, 400], "forward": {"rev-vdW-DF2_zero_point_change_to_the_top_eV": -0.08, "rev-vdW-DF2_prefactor_over_the_top_at_300_°C_per_s": "1.6e+13", "log10_rate_constant_per_s": {"rev-vdW-DF2": [11.1, 11.6, 11.9], "r²SCAN+rVV10": [10.7, 11.2, 11.6], "optB88-vdW": [10.8, 11.3, 11.7], "RPBE": [12.0, 12.3, 12.5], "range": [1.3, 1.1, 0.9], "range_without_RPBE": [0.4, 0.4, 0.3]}}, "backward": {"rev-vdW-DF2_zero_point_change_to_the_top_eV": -0.04, "rev-vdW-DF2_prefactor_over_the_top_at_300_°C_per_s": "1.1e+13", "log10_rate_constant_per_s": {"rev-vdW-DF2": [7.4, 8.4, 9.1], "r²SCAN+rVV10": [6.6, 7.8, 8.6], "optB88-vdW": [7.4, 8.5, 9.2], "RPBE": [8.1, 9.0, 9.6], "range": [1.5, 1.2, 1.0], "range_without_RPBE": [0.8, 0.7, 0.6]}}, "from_the_gas": {"about": "Of an ideal gas that is trapped at every collision, and then either leaves or takes this step, on 15 sites a nm². It assumes a free way to where the path begins, which may be a ready hole in the layer, so the real chance may be orders of magnitude lower.", "collisions_per_site_and_s_at_10_Pa": [22000.0, 20000.0, 18000.0], "log10_chance_per_collision_if_the_way_in_is_free": {"rev-vdW-DF2": [0.0, 0.0, 0.0], "r²SCAN+rVV10": [0.0, 0.0, 0.0], "optB88-vdW": [0.0, 0.0, 0.0], "RPBE": [0.0, 0.0, 0.0], "range": [0.0, 0.0, 0.0], "range_without_RPBE": [0.0, 0.0, 0.0]}}}, "in_rev-vdW-DF2": {"apart": {"BH3*": "B to 3 Mo; H to 1 Mo (×3)", "BH2*": "B to 4 Mo; H to 1 Mo", "H*": "H to 3 Mo"}, "along_the_path": {"before": {"eV_against_the_top_on_the_structures_mesh": -0.08, "parting_B1–H2_Å": 1.4, "bonded": "B to 3 Mo; H to 2 Mo; H to 1 Mo"}, "top": {"eV_against_the_top_on_the_structures_mesh": 0.0, "parting_B1–H2_Å": 1.8, "bonded": "B to 3 Mo; H to 2 Mo; H to 1 Mo"}, "after": {"eV_against_the_top_on_the_structures_mesh": -0.3, "parting_B1–H2_Å": 2.6, "bonded": "B to 4 Mo; H to 3 Mo; H to 1 Mo"}}, "at_the_top": {"bonds_to_the_slab_Å": {"B1–Mo(s)": [2.24, 2.35, 2.51], "H2–Mo(s)": [1.89, 1.99], "H3–Mo(s)": [1.89]}, "own_bonds_Å": {"B1–H3": 1.3, "B1–H4": 1.21}, "bader_charge_e": -0.84, "bader_charges_e": {"B1": 0.57, "H2": -0.35, "H3": -0.51, "H4": -0.54}, "work_function_eV": {"the_layer_alone": 4.61, "with_it": 4.7}, "wavenumbers_cm-1": "628i 210 324 467 484 636 709 975 1349 1378 1857 2505", "to_the_nearest_spectators_Å": ["H3–Cl(l) 2.86", "B1–Cl(l) 3.38", "H3–Cl(l) 3.66"], "structure_Å": "B1 0.00 0.00 1.53; H2 -0.46 1.73 1.31; H3 -1.08 -0.69 1.70; H4 0.39 0.20 2.65; Mo(s) -0.95 -1.17 -0.13; Mo(s) 1.70 -1.06 0.00; Mo(s) 0.73 1.48 -0.14; Mo(s) -1.95 1.47 0.02; Cl(l) -3.57 0.70 1.88; Cl(l) 3.35 -0.36 1.88; Cl(l) -3.98 -2.92 1.88"}}, "doubts": ["The barrier to getting through the layer from the gas has no estimate here, and may be what limits this step."], "run_times": ["a search for a fragment's layers with the learned potential PET-MAD (80 atoms): 1,005 s on 16 vCPUs (AMD EPYC).", "anneals by molecular dynamics, and relaxations with a learned potential, and not DFT (70 atoms): 75 s on one shared H100.", "relaxations with a learned potential, and not DFT (70 atoms): 1 s on one shared H100.", "rev-vdW-DF2 relaxation of a slab in our DFT code, 4 runs (70 atoms): 36 to 58 s each on 16 vCPUs (AMD EPYC).", "rev-vdW-DF2 single point on a slab in our DFT code, with a search for lower electronic states, 3 runs (70 to 74 atoms): 20 to 570 s each on 16 vCPUs (AMD EPYC, Intel Xeon).", "a search for a fragment's poses with the learned potential PET-MAD (68 atoms): 85 s on 16 vCPUs (AMD EPYC).", "a search for a step's saddles with the learned potential PET-MAD, 2 runs (68 to 74 atoms): 258 to 319 s each on 16 vCPUs (AMD EPYC).", "a search for a fragment's poses among spectators with the learned potential PET-MAD (74 atoms): 150 s on 16 vCPUs (Intel Xeon).", "rev-vdW-DF2 search for a saddle and its ends in our DFT code, with the learned potential PET-MAD choosing the steps (74 atoms): 637 s on 16 vCPUs (AMD EPYC).", "r²SCAN+rVV10 single point on a slab in our DFT code, with a search for lower electronic states, 2 runs (70 to 74 atoms): 107 to 264 s each on 16 vCPUs (AMD EPYC, Intel Xeon).", "optB88-vdW single point on a slab in our DFT code, with a search for lower electronic states, 2 runs (70 to 74 atoms): 40 to 195 s each on 16 vCPUs (AMD EPYC, Intel Xeon).", "RPBE single point on a slab in our DFT code, with a search for lower electronic states, 2 runs (70 to 74 atoms): 29 to 59 s each on 16 vCPUs (AMD EPYC, Intel Xeon).", "rev-vdW-DF2 force constants of an adsorbate by finite differences in our DFT code (74 atoms): 707 s on 16 vCPUs (Intel Xeon)."]}